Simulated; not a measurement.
{"material": "VH₂ on Ge(111)", "family": "metallic compounds on silicon and germanium", "design": {"semiconductor": "Ge", "face": "(111)", "contact": "VH2"}, "name": "VH₂ on Ge(111)", "semiconductor": "Ge", "semiconductor_face": "(111)", "contact": "VH2", "contact_structure": "relaxed from COD 1538936", "contact_space_group": "Fm-3m", "spin": "none, so any magnetic order is left out", "terminating_element": null, "segregated_element": null, "method": "Periodic cells of alternating semiconductor and contact, each with two interfaces and its own orientation of the contact, which takes the strain. The learned potential PET-MAD chose each cell's endings and arrangement. Our DFT code then relaxed all but the semiconductor's middle in r²SCAN (PAW, 480 eV). A barrier joins r²SCAN's Fermi level to the bulk's HSE06 band edges through the electrostatic potential in that middle, with spin–orbit coupling in the valence edge. It and the interface energy are means of the cell's two interfaces. The interface energy is against the bulk semiconductor and the strained contact, whose strain energy is the learned potential's, at the chemical potentials given, which are in the middle of any range that is left free, and against the pure element for any added atoms. That with no reservoir has each cell at the potentials that favour it least, of those that the two crystals allow. A relaxation has settled once its forces are under 0.12 eV/Å and the next step promises under 0.03 eV, or once they are under 0.35 eV/Å and two steps have gained under 0.03 eV.", "check_against_measurements": {"summary": "This method failed its comparison with measurements on such contacts. Against published barriers of 12 compound contacts on Si and Ge, half of them sputtered nitrides and most with one reading, it was 0.30 eV off (root mean square). The difference between two contacts was 0.36 eV off, which is worse than the 0.26 eV of predicting none, and had the right sign in only 7 of 18 pairs that differ by 0.2 eV or more. Three of the nitrides, including the worst miss, had an amorphous layer at the interface, which the calculation lacks, but it fails without them too. SiGe and interface energies are unchecked. So these values are this method's, and aren't known to be a real contact's.", "properties": {}}, "known_limit": "In the comparison with measurements, six of the seven contacts on Ge whose electron barriers were calculated under 0.35 eV measure 0.49 to 0.60 eV. So a low calculated electron barrier on Ge, or a high one for holes, is probably not a real contact's.", "notes": ["every interface is clean and at 0 K; the search lets the outer 3 to 4 Å of each crystal mix, which for a reactive metal can take up most or all of the contact, as that may be only 11 Å thick", "the search is short and can miss the lowest arrangement, and the barriers have no image lowering or band bending", "the k-mesh is shifted to leave out the zone's centre, so states at a band's very edge aren't sampled; a negative barrier means that the Fermi level lies in the band, and its size is rough", "VASP supplied the band edges' small steps from the k-mesh to the true extrema, and the spin–orbit shift"], "caution": "Some of these results are doubtful; see the notes after them.", "electron_barrier_eV": 0.72, "hole_barrier_eV": -0.06, "hse06_band_gap_eV": 0.65, "interface_energy_J_per_m2": 1.06, "interface_energy_with_no_reservoir_J_per_m2": 1.43, "values_are": "means over the cells", "cells_without_a_result": 0, "barrier_standard_error_eV": 0.07, "barrier_standard_error_is": "from the 0.14 eV by which such a contact's cells usually scatter", "chemical_potentials_against_the_elements_eV": {"Ge": 0.0, "V": -0.35, "H": -0.18}, "cells": [{"contact_face": "(100)", "contact_strains_percent": [-0.4, -4.2], "area_angstrom2": 83.7, "formula": "H119Ge91V71", "electron_barrier_eV": 0.65, "hole_barrier_eV": 0.01, "interface_energy_J_per_m2": 1.04, "depth_of_the_deepest_atom_whose_bonding_differs_from_the_bulks_angstrom": 6.6, "k_mesh": [4, 4, 1], "largest_force_eV_per_angstrom": 0.053, "relaxation_settled": true, "thickest_mixed_layer_angstrom": 0.0, "contact_atoms": 190, "contact_atoms_over_3.6_angstrom_from_the_semiconductors": 130, "structure_from_the_learned_potential": {"lattice_angstrom": [[-8.027, 0.0, 0.0], [2.007, -10.427, 0.0], [2.005, 1.989, 38.323]], "species": ["H", "H", "H", "H", "H", "H", "H", "H", "H", "H", "H", "H", "H", "H", "H", "H", "H", "H", "H", "H", "V", "V", "V", "V", "V", "V", "V", "V", "V", "V", "H", "H", "H", "H", "H", "H", "H", "H", "H", "H", "H", "H", "H", "H", "H", "H", "H", "H", "H", "V", "V", "V", "V", "V", "V", "V", "V", "V", "V", "Ge", "Ge", "Ge", "V", "Ge", "Ge", "Ge", "Ge", "Ge", "Ge", "Ge", "Ge", "Ge", "Ge", "Ge", "Ge", "Ge", "Ge", "Ge", "Ge", "Ge", "Ge", "Ge", "Ge", "Ge", "Ge", "Ge", "Ge", "Ge", "Ge", "Ge", "Ge", "Ge", "Ge", "Ge", "Ge", "Ge", "Ge", "Ge", "Ge", "Ge", "Ge", "Ge", "Ge", "Ge", "Ge", "Ge", "Ge", "Ge", "Ge", "Ge", "Ge", "Ge", "Ge", "Ge", "Ge", "Ge", "Ge", "Ge", "Ge", "Ge", "Ge", "Ge", "Ge", "Ge", "Ge", "Ge", "Ge", "Ge", "Ge", "Ge", "Ge", "Ge", "Ge", "Ge", "Ge", "Ge", "Ge", "Ge", "Ge", "Ge", "Ge", "Ge", "Ge", "Ge", "Ge", "Ge", "Ge", "Ge", "Ge", "Ge", "Ge", "V", "V", "V", "V", "V", "V", "V", "V", "V", "V", "H", "H", "H", "H", "H", "H", "H", "H", "H", "H", "H", "H", "H", "H", "H", "H", "H", "H", "H", "H", "V", "V", "V", "V", "V", "V", "V", "V", "V", "V", "H", "H", "H", "H", "H", "H", "H", "H", "H", "H", "H", "H", "H", "H", "H", "H", "H", "H", "H", "H", "V", "V", "V", "V", "V", "V", "V", "V", "V", "V", "H", "H", "H", "H", "H", "H", "H", "H", "H", "H", "H", "H", "H", "H", "H", "H", "H", "H", "H", "H", "V", "V", "V", "V", "V", "V", "V", "V", "V", "V", "H", "H", "H", "H", "H", "H", "H", "H", "H", "H", "H", "H", "H", "H", "H", "H", "H", "H", "H", "H", "V", "V", "V", "V", "V", "V", "V", "V", "V", "V"], "cartesian_positions_angstrom": [[-3.012, -5.202, -16.01], [-0.998, -5.21, -16.004], [-0.967, -7.343, -15.976], [-7.002, -5.225, -15.985], [-5.019, -5.216, -15.985], [-3.038, -7.342, -15.976], [-5.037, -3.091, -15.968], [-6.99, -3.091, -15.965], [-1.014, -3.101, -15.968], [-2.981, -3.096, -15.97], [-4.991, -7.324, -15.956], [1.0, -7.322, -15.951], [-5.001, -1.029, -15.927], [-3.008, -1.036, -15.926], [-1.007, -9.405, -15.924], [-2.991, -9.404, -15.922], [-7.028, -1.026, -15.918], [1.031, -9.41, -15.916], [-0.979, -1.028, -15.916], [-5.014, -9.398, -15.91], [-2.028, -6.299, -14.994], [0.019, -4.154, -14.968], [-4.015, -4.142, -14.964], [-6.0, -6.282, -14.915], [0.016, -8.38, -14.86], [-1.995, -2.056, -14.858], [-6.01, -2.045, -14.853], [-3.987, -8.351, -14.845], [-4.003, -0.014, -14.822], [-8.012, -0.002, -14.797], [-2.988, -5.216, -13.985], [-1.005, -5.23, -13.98], [-1.057, -7.306, -13.9], [-7.011, -5.191, -13.906], [-4.992, -5.202, -13.896], [-7.035, -3.126, -13.86], [-0.97, -3.14, -13.864], [-4.98, -3.112, -13.848], [-3.028, -3.131, -13.848], [1.037, -7.339, -13.814], [-5.027, -7.342, -13.813], [-3.033, -9.396, -13.768], [-0.981, -9.399, -13.743], [-2.992, -1.049, -13.732], [-5.001, -9.378, -13.72], [-5.017, -1.039, -13.72], [-0.999, -1.06, -13.722], [1.003, -9.391, -13.718], [-7.003, -1.044, -13.712], [-3.896, -6.271, -12.91], [-0.04, -6.229, -12.867], [-1.993, -4.242, -12.866], [-6.007, -4.162, -12.828], [-2.052, -8.272, -12.784], [0.005, -2.184, -12.686], [-3.997, -2.148, -12.669], [-6.013, -8.332, -12.606], [-3.994, -10.397, -12.594], [-2.001, -0.006, -12.593], [-5.988, -6.112, -11.255], [-0.112, -8.1, -11.144], [-3.916, -8.083, -11.115], [-1.985, -6.177, -11.142], [-3.893, -4.351, -11.092], [-1.997, -2.311, -11.082], [-0.09, -4.333, -11.074], [-6.008, -2.247, -11.054], [0.016, -0.086, -11.032], [-1.999, -10.406, -11.028], [-6.017, -5.807, -8.706], [-0.12, -7.096, -8.804], [-3.886, -7.094, -8.78], [-6.025, -3.27, -8.755], [-2.0, -3.332, -8.718], [0.0, -0.01, -8.575], [-4.005, -0.027, -8.562], [-1.997, -5.744, -7.899], [-0.003, -9.292, -7.752], [-4.004, -9.301, -7.75], [-4.012, -2.324, -7.747], [0.001, -2.302, -7.741], [0.0, -2.317, -5.325], [0.0, -9.268, -5.325], [-4.013, -2.317, -5.325], [-4.013, -9.268, -5.325], [-6.02, -5.793, -5.325], [-2.007, -5.793, -5.325], [-6.02, -1.158, -4.506], [-6.02, -8.11, -4.506], [-2.007, -1.158, -4.506], [-2.007, -8.11, -4.506], [-4.013, -4.634, -4.506], [0.0, -4.634, -4.506], [-6.02, -1.158, -2.048], [-6.02, -8.11, -2.048], [-2.007, -1.158, -2.048], [-2.007, -8.11, -2.048], [-4.013, -4.634, -2.048], [0.0, -4.634, -2.048], [-4.013, 0.0, -1.229], [-4.013, -6.951, -1.229], [0.0, 0.0, -1.229], [0.0, -6.951, -1.229], [-2.007, -3.476, -1.229], [-6.02, -3.476, -1.229], [-4.013, 0.0, 1.229], [-4.013, -6.951, 1.229], [0.0, 0.0, 1.229], [0.0, -6.951, 1.229], [-2.007, -3.476, 1.229], [-6.02, -3.476, 1.229], [0.0, -9.268, 2.048], [-2.007, -5.793, 2.048], [-4.013, -9.268, 2.048], [-6.02, -5.793, 2.048], [0.0, -2.317, 2.048], [-4.013, -2.317, 2.048], [0.0, -9.268, 4.506], [-2.007, -5.793, 4.506], [-4.013, -9.268, 4.506], [-6.02, -5.793, 4.506], [0.0, -2.317, 4.506], [-4.013, -2.317, 4.506], [-6.02, -8.11, 5.325], [0.0, -4.634, 5.325], [-2.007, -8.11, 5.325], [-4.013, -4.634, 5.325], [-6.02, -1.158, 5.325], [-2.007, -1.158, 5.325], [-2.01, -1.121, 7.74], [-6.023, -1.121, 7.74], [-2.014, -8.133, 7.755], [-6.028, -8.133, 7.754], [-2.01, -10.427, 8.579], [2.003, -10.427, 8.579], [-2.012, -3.357, 8.698], [-6.025, -3.357, 8.698], [-0.008, -7.099, 8.718], [-4.022, -7.099, 8.718], [-4.019, -4.647, 7.967], [-0.005, -4.647, 7.967], [-4.014, -0.072, 11.045], [-0.001, -0.072, 11.045], [0.002, -8.203, 11.068], [-4.012, -8.203, 11.068], [-6.022, -2.409, 11.08], [-2.008, -2.409, 11.08], [-2.006, -6.22, 11.051], [-6.02, -6.22, 11.051], [0.004, -4.377, 11.147], [-4.009, -4.378, 11.146], [-6.02, -0.096, 12.62], [-2.007, -0.096, 12.62], [-4.015, -2.227, 12.714], [-0.002, -2.226, 12.714], [-6.018, -8.366, 12.706], [-2.005, -8.367, 12.706], [-2.006, -4.301, 12.9], [-6.019, -4.301, 12.9], [-4.014, -6.323, 12.89], [-0.0, -6.323, 12.89], [-1.018, -1.133, 13.753], [-7.013, -1.134, 13.753], [-5.032, -1.133, 13.753], [-3.0, -1.134, 13.753], [0.991, -9.471, 13.746], [-3.022, -9.471, 13.746], [-5.006, -9.471, 13.746], [-0.993, -9.472, 13.746], [-3.037, -3.212, 13.88], [-4.994, -3.211, 13.881], [-7.05, -3.212, 13.88], [-0.98, -3.21, 13.881], [1.029, -7.398, 13.879], [-5.044, -7.397, 13.881], [-2.984, -7.398, 13.879], [-1.031, -7.397, 13.881], [1.0, -5.31, 13.969], [-1.002, -5.312, 13.968], [-5.015, -5.312, 13.968], [-3.014, -5.311, 13.969], [-0.001, -0.087, 14.828], [-4.014, -0.087, 14.827], [-2.008, -2.142, 14.883], [-6.022, -2.142, 14.883], [-4.013, -8.465, 14.881], [0.0, -8.465, 14.881], [-4.014, -4.24, 14.99], [-0.001, -4.24, 14.99], [-6.02, -6.37, 14.988], [-2.007, -6.37, 14.989], [-7.038, -1.116, 15.944], [-3.024, -1.116, 15.944], [-0.991, -1.118, 15.944], [-5.004, -1.117, 15.943], [-5.029, -9.492, 15.944], [1.016, -9.492, 15.945], [-1.016, -9.492, 15.944], [-2.997, -9.492, 15.945], [-1.028, -3.188, 15.994], [-5.042, -3.189, 15.994], [-2.987, -3.19, 15.995], [-7.0, -3.19, 15.995], [-4.994, -7.423, 15.994], [-0.981, -7.423, 15.994], [-3.032, -7.424, 15.995], [0.981, -7.424, 15.995], [1.002, -5.308, 16.026], [-3.011, -5.307, 16.026], [-5.016, -5.308, 16.027], [-1.003, -5.308, 16.027], [-6.02, -4.252, 17.068], [-6.019, -0.09, 17.014], [-0.0, -2.156, 17.034], [-2.006, -4.252, 17.068], [-4.013, -6.362, 17.068], [-6.019, -8.453, 17.036], [-2.006, -0.09, 17.014], [-4.014, -2.155, 17.033], [0.001, -6.362, 17.068], [-2.006, -8.453, 17.036], [-5.018, -5.312, 18.123], [-5.019, -1.122, 18.097], [-7.031, -3.207, 18.112], [-1.005, -5.311, 18.124], [-3.002, -7.409, 18.117], [-5.008, -9.483, 18.1], [-1.006, -1.122, 18.096], [-3.019, -3.207, 18.111], [1.013, -7.409, 18.116], [-0.996, -9.484, 18.1], [-1.008, -7.411, 18.117], [-0.993, -3.21, 18.112], [-3.006, -5.313, 18.124], [-5.02, -7.412, 18.117], [0.999, -9.486, 18.1], [-3.006, -1.124, 18.097], [-5.006, -3.209, 18.111], [1.009, -5.315, 18.125], [-3.015, -9.485, 18.101], [-7.018, -1.125, 18.097], [0.004, -4.264, 19.179], [0.004, -0.086, 19.169], [-2.005, -2.167, 19.166], [-4.013, -4.264, 19.177], [-6.014, -6.361, 19.186], [0.004, -8.443, 19.178], [-4.011, -0.086, 19.171], [-6.017, -2.167, 19.168], [-2.004, -6.36, 19.185], [-4.01, -8.442, 19.181], [1.002, -5.321, 20.242], [-7.012, -1.12, 20.232], [-1.005, -3.217, 20.227], [-3.018, -5.324, 20.242], [-5.012, -7.407, 20.255], [1.015, -9.475, 20.246], [-3.003, -1.121, 20.233], [-5.016, -3.218, 20.231], [-1.004, -7.409, 20.25], [-3.0, -9.474, 20.248], [-3.005, -7.407, 20.254], [-3.006, -3.217, 20.228], [-5.001, -5.327, 20.244], [1.015, -7.413, 20.251], [-1.007, -9.475, 20.247], [-5.017, -1.123, 20.235], [-7.012, -3.222, 20.231], [-0.993, -5.322, 20.243], [-5.016, -9.477, 20.248], [-1.005, -1.122, 20.232], [-2.01, -4.272, 21.288], [-2.003, -0.076, 21.311], [-4.009, -2.169, 21.29], [-6.006, -4.278, 21.292], [0.006, -6.377, 21.314], [-2.004, -8.437, 21.333], [-6.013, -0.076, 21.316], [0.006, -2.164, 21.28], [-4.006, -6.37, 21.325], [-6.01, -8.442, 21.336]]}, "structure_relaxed_in_r2scan": {"lattice_angstrom": [[-8.027, 0.0, 0.0], [2.007, -10.427, 0.0], [1.999, 1.983, 38.349]], "species": ["H", "H", "H", "H", "H", "H", "H", "H", "H", "H", "H", "H", "H", "H", "H", "H", "H", "H", "H", "H", "V", "V", "V", "V", "V", "V", "V", "V", "V", "V", "H", "H", "H", "H", "H", "H", "H", "H", "H", "H", "H", "H", "H", "H", "H", "H", "H", "H", "H", "V", "V", "V", "V", "V", "V", "V", "V", "V", "V", "Ge", "Ge", "Ge", "V", "Ge", "Ge", "Ge", "Ge", "Ge", "Ge", "Ge", "Ge", "Ge", "Ge", "Ge", "Ge", "Ge", "Ge", "Ge", "Ge", "Ge", "Ge", "Ge", "Ge", "Ge", "Ge", "Ge", "Ge", "Ge", "Ge", "Ge", "Ge", "Ge", "Ge", "Ge", "Ge", "Ge", "Ge", "Ge", "Ge", "Ge", "Ge", "Ge", "Ge", "Ge", "Ge", "Ge", "Ge", "Ge", "Ge", "Ge", "Ge", "Ge", "Ge", "Ge", "Ge", "Ge", "Ge", "Ge", "Ge", "Ge", "Ge", "Ge", "Ge", "Ge", "Ge", "Ge", "Ge", "Ge", "Ge", "Ge", "Ge", "Ge", "Ge", "Ge", "Ge", "Ge", "Ge", "Ge", "Ge", "Ge", "Ge", "Ge", "Ge", "Ge", "Ge", "Ge", "Ge", "Ge", "Ge", "Ge", "Ge", "V", "V", "V", "V", "V", "V", "V", "V", "V", "V", "H", "H", "H", "H", "H", "H", "H", "H", "H", "H", "H", "H", "H", "H", "H", "H", "H", "H", "H", "H", "V", "V", "V", "V", "V", "V", "V", "V", "V", "V", "H", "H", "H", "H", "H", "H", "H", "H", "H", "H", "H", "H", "H", "H", "H", "H", "H", "H", "H", "H", "V", "V", "V", "V", "V", "V", "V", "V", "V", "V", "H", "H", "H", "H", "H", "H", "H", "H", "H", "H", "H", "H", "H", "H", "H", "H", "H", "H", "H", "H", "V", "V", "V", "V", "V", "V", "V", "V", "V", "V", "H", "H", "H", "H", "H", "H", "H", "H", "H", "H", "H", "H", "H", "H", "H", "H", "H", "H", "H", "H", "V", "V", "V", "V", "V", "V", "V", "V", "V", "V"], "cartesian_positions_angstrom": [[-3.005, -5.198, -16.009], [-0.997, -5.204, -16.003], [-0.974, -7.326, -15.98], [-6.992, -5.217, -15.988], [-5.024, -5.213, -15.986], [-3.026, -7.331, -15.962], [-5.031, -3.079, -15.97], [-6.985, -3.081, -15.968], [-1.012, -3.089, -15.97], [-2.981, -3.087, -15.971], [-5.003, -7.314, -15.957], [1.008, -7.313, -15.955], [-5.0, -1.016, -15.929], [-3.011, -1.017, -15.927], [-1.004, -9.387, -15.934], [-2.996, -9.382, -15.934], [-7.026, -1.017, -15.919], [1.029, -9.401, -15.916], [-0.979, -1.017, -15.921], [-5.018, -9.393, -15.91], [-2.012, -6.279, -14.986], [0.024, -4.146, -14.983], [-4.016, -4.142, -14.978], [-6.006, -6.272, -14.912], [0.015, -8.359, -14.888], [-1.996, -2.045, -14.879], [-6.007, -2.041, -14.868], [-4.004, -8.344, -14.882], [-4.006, 0.019, -14.855], [-8.018, -0.001, -14.816], [-2.995, -5.209, -13.986], [-1.004, -5.203, -13.987], [-1.064, -7.324, -13.908], [-7.004, -5.176, -13.907], [-5.002, -5.184, -13.898], [-7.028, -3.105, -13.86], [-0.961, -3.102, -13.872], [-4.982, -3.094, -13.85], [-3.038, -3.09, -13.869], [1.053, -7.364, -13.808], [-5.036, -7.369, -13.807], [-3.036, -9.373, -13.781], [-0.99, -9.373, -13.766], [-2.993, -1.011, -13.741], [-5.008, -9.376, -13.734], [-5.021, -1.006, -13.728], [-1.004, -1.026, -13.715], [1.008, -9.379, -13.735], [-6.994, -1.018, -13.712], [-3.927, -6.276, -12.953], [-0.032, -6.242, -12.942], [-2.006, -4.196, -12.929], [-6.009, -4.143, -12.851], [-2.046, -8.292, -12.794], [0.017, -2.144, -12.73], [-3.998, -2.112, -12.713], [-6.016, -8.38, -12.614], [-3.996, -10.36, -12.616], [-2.013, 0.068, -12.631], [-6.011, -6.13, -11.25], [-0.128, -8.043, -11.132], [-3.905, -8.038, -11.112], [-2.018, -6.118, -11.218], [-3.897, -4.348, -11.187], [-1.999, -2.258, -11.085], [-0.127, -4.346, -11.179], [-5.998, -2.24, -11.044], [0.003, -0.102, -11.01], [-1.995, -10.424, -11.014], [-6.018, -5.813, -8.648], [-0.102, -7.103, -8.771], [-3.901, -7.092, -8.759], [-6.019, -3.288, -8.751], [-1.992, -3.364, -8.749], [0.003, -0.024, -8.561], [-4.005, -0.036, -8.555], [-1.996, -5.75, -7.902], [0.0, -9.307, -7.74], [-4.003, -9.308, -7.742], [-3.994, -2.347, -7.748], [-0.006, -2.328, -7.74], [0.0, -2.317, -5.325], [0.0, -9.268, -5.325], [-4.013, -2.317, -5.325], [-4.013, -9.268, -5.325], [-6.02, -5.793, -5.325], [-2.007, -5.793, -5.325], [-6.02, -1.158, -4.506], [-6.02, -8.11, -4.506], [-2.007, -1.158, -4.506], [-2.007, -8.11, -4.506], [-4.013, -4.634, -4.506], [0.0, -4.634, -4.506], [-6.02, -1.158, -2.048], [-6.02, -8.11, -2.048], [-2.007, -1.158, -2.048], [-2.007, -8.11, -2.048], [-4.013, -4.634, -2.048], [0.0, -4.634, -2.048], [-4.013, 0.0, -1.229], [-4.013, -6.951, -1.229], [0.0, 0.0, -1.229], [0.0, -6.951, -1.229], [-2.007, -3.476, -1.229], [-6.02, -3.476, -1.229], [-4.013, 0.0, 1.229], [-4.013, -6.951, 1.229], [0.0, 0.0, 1.229], [0.0, -6.951, 1.229], [-2.007, -3.476, 1.229], [-6.02, -3.476, 1.229], [0.0, -9.268, 2.048], [-2.007, -5.793, 2.048], [-4.013, -9.268, 2.048], [-6.02, -5.793, 2.048], [0.0, -2.317, 2.048], [-4.013, -2.317, 2.048], [0.0, -9.268, 4.506], [-2.007, -5.793, 4.506], [-4.013, -9.268, 4.506], [-6.02, -5.793, 4.506], [0.0, -2.317, 4.506], [-4.013, -2.317, 4.506], [-6.02, -8.11, 5.325], [0.0, -4.634, 5.325], [-2.007, -8.11, 5.325], [-4.013, -4.634, 5.325], [-6.02, -1.158, 5.325], [-2.007, -1.158, 5.325], [-2.009, -1.137, 7.729], [-6.022, -1.136, 7.729], [-2.008, -8.114, 7.744], [-6.023, -8.114, 7.744], [-2.009, -10.422, 8.55], [2.004, -10.422, 8.55], [-2.009, -3.357, 8.712], [-6.023, -3.356, 8.713], [-0.003, -7.082, 8.723], [-4.016, -7.084, 8.72], [-4.017, -4.635, 7.965], [-0.004, -4.636, 7.963], [-4.01, -0.046, 11.014], [0.001, -0.046, 11.015], [-0.0, -8.206, 11.059], [-4.015, -8.203, 11.057], [-6.019, -2.406, 11.071], [-2.006, -2.409, 11.072], [-2.001, -6.247, 11.039], [-6.015, -6.249, 11.041], [-0.0, -4.371, 11.262], [-4.011, -4.371, 11.261], [-6.018, -0.104, 12.644], [-2.006, -0.108, 12.646], [-4.014, -2.159, 12.74], [0.0, -2.159, 12.741], [-6.019, -8.385, 12.738], [-2.006, -8.384, 12.736], [-2.006, -4.285, 12.964], [-6.018, -4.283, 12.961], [-4.01, -6.366, 12.93], [0.004, -6.366, 12.931], [-1.017, -1.118, 13.777], [-7.008, -1.116, 13.774], [-5.031, -1.117, 13.774], [-2.996, -1.118, 13.775], [0.994, -9.481, 13.756], [-3.02, -9.48, 13.754], [-5.005, -9.481, 13.757], [-0.992, -9.481, 13.757], [-3.042, -3.177, 13.88], [-4.984, -3.178, 13.878], [-7.054, -3.177, 13.878], [-0.972, -3.177, 13.878], [1.039, -7.418, 13.896], [-5.047, -7.417, 13.892], [-2.975, -7.418, 13.894], [-1.034, -7.418, 13.892], [0.999, -5.324, 13.964], [-0.995, -5.326, 13.965], [-5.008, -5.324, 13.965], [-3.016, -5.325, 13.965], [0.0, -0.086, 14.861], [-4.013, -0.086, 14.858], [-2.007, -2.153, 14.914], [-6.019, -2.151, 14.911], [-4.012, -8.462, 14.907], [0.002, -8.462, 14.908], [-4.013, -4.242, 14.987], [0.001, -4.242, 14.984], [-6.018, -6.363, 15.004], [-2.005, -6.364, 15.003], [-7.036, -1.115, 15.948], [-3.024, -1.116, 15.949], [-0.99, -1.116, 15.948], [-5.003, -1.116, 15.948], [-5.027, -9.491, 15.95], [1.015, -9.492, 15.952], [-1.014, -9.492, 15.949], [-2.998, -9.492, 15.95], [-1.017, -3.189, 15.994], [-5.032, -3.188, 15.994], [-2.995, -3.189, 15.994], [-7.008, -3.189, 15.992], [-4.996, -7.423, 15.998], [-0.982, -7.424, 15.997], [-3.028, -7.424, 15.997], [0.986, -7.423, 15.997], [0.999, -5.305, 16.023], [-3.014, -5.305, 16.025], [-5.01, -5.305, 16.025], [-0.996, -5.305, 16.023], [-6.02, -4.254, 17.058], [-6.019, -0.094, 17.02], [0.001, -2.16, 17.035], [-2.005, -4.253, 17.059], [-4.011, -6.361, 17.064], [-6.018, -8.449, 17.038], [-2.006, -0.095, 17.02], [-4.013, -2.16, 17.036], [0.002, -6.361, 17.064], [-2.006, -8.45, 17.038], [-5.017, -5.309, 18.128], [-5.018, -1.123, 18.106], [-7.03, -3.209, 18.116], [-1.005, -5.31, 18.128], [-3.003, -7.408, 18.124], [-5.008, -9.482, 18.108], [-1.004, -1.124, 18.106], [-3.017, -3.209, 18.116], [1.011, -7.406, 18.124], [-0.996, -9.483, 18.108], [-1.008, -7.407, 18.123], [-0.994, -3.209, 18.115], [-3.006, -5.31, 18.127], [-5.021, -7.407, 18.123], [0.998, -9.483, 18.106], [-3.006, -1.124, 18.104], [-5.007, -3.21, 18.115], [1.008, -5.31, 18.126], [-3.015, -9.482, 18.108], [-7.02, -1.124, 18.104], [0.001, -4.264, 19.19], [0.001, -0.085, 19.182], [-2.007, -2.171, 19.178], [-4.01, -4.264, 19.192], [-6.018, -6.358, 19.2], [0.002, -8.441, 19.193], [-4.012, -0.086, 19.184], [-6.016, -2.17, 19.18], [-2.008, -6.359, 19.202], [-4.011, -8.44, 19.196], [1.002, -5.315, 20.262], [-7.014, -1.118, 20.252], [-1.006, -3.218, 20.252], [-3.02, -5.322, 20.266], [-5.015, -7.405, 20.273], [1.012, -9.472, 20.266], [-3.004, -1.118, 20.252], [-5.014, -3.216, 20.251], [-1.006, -7.407, 20.271], [-3.003, -9.473, 20.268], [-3.01, -7.404, 20.272], [-3.007, -3.218, 20.25], [-5.004, -5.321, 20.264], [1.008, -7.406, 20.269], [-1.01, -9.47, 20.267], [-5.018, -1.119, 20.252], [-7.017, -3.218, 20.249], [-0.999, -5.315, 20.261], [-5.02, -9.474, 20.267], [-1.008, -1.12, 20.25], [-2.015, -4.273, 21.318], [-2.005, -0.078, 21.332], [-4.01, -2.164, 21.309], [-6.007, -4.271, 21.316], [0.001, -6.367, 21.333], [-2.012, -8.435, 21.353], [-6.016, -0.079, 21.337], [0.004, -2.161, 21.308], [-4.013, -6.372, 21.345], [-6.017, -8.437, 21.353]]}}, {"contact_face": "(111)", "contact_strains_percent": [-0.5, -0.5], "area_angstrom2": 97.6, "formula": "H131Ge108V79", "electron_barrier_eV": 0.67, "hole_barrier_eV": -0.02, "interface_energy_J_per_m2": 1.07, "rough_electron_barriers_at_the_semiconductors_upper_and_lower_faces_from_the_field_in_its_middle_eV": [0.74, 0.61], "k_mesh": [4, 4, 1], "largest_force_eV_per_angstrom": 0.062, "relaxation_settled": true, "thickest_mixed_layer_angstrom": 0.0, "contact_atoms": 210, "contact_atoms_over_3.6_angstrom_from_the_semiconductors": 156, "structure_from_the_learned_potential": {"lattice_angstrom": [[-2.007, 10.427, 0.0], [-8.027, -6.951, 0.0], [-4.264, 1.116, 38.211]], "species": ["H", "H", "H", "H", "H", "H", "H", "H", "H", "H", "H", "H", "H", "V", "V", "V", "V", "V", "V", "V", "V", "V", "V", "V", "V", "V", "H", "H", "H", "H", "H", "H", "H", "H", "H", "H", "H", "H", "H", "H", "H", "H", "H", "H", "H", "H", "H", "H", "H", "H", "H", "H", "V", "V", "V", "V", "V", "V", "V", "V", "V", "V", "V", "V", "V", "V", "Ge", "Ge", "Ge", "Ge", "Ge", "Ge", "Ge", "Ge", "Ge", "Ge", "Ge", "Ge", "Ge", "Ge", "Ge", "Ge", "Ge", "Ge", "Ge", "Ge", "Ge", "Ge", "Ge", "Ge", "Ge", "Ge", "Ge", "Ge", "Ge", "Ge", "Ge", "Ge", "Ge", "Ge", "Ge", "Ge", "Ge", "Ge", "Ge", "Ge", "Ge", "Ge", "Ge", "Ge", "Ge", "Ge", "Ge", "Ge", "Ge", "Ge", "Ge", "Ge", "Ge", "Ge", "Ge", "Ge", "Ge", "Ge", "Ge", "Ge", "Ge", "Ge", "Ge", "Ge", "Ge", "Ge", "Ge", "Ge", "Ge", "Ge", "Ge", "Ge", "Ge", "Ge", "Ge", "Ge", "Ge", "Ge", "Ge", "Ge", "Ge", "Ge", "Ge", "Ge", "Ge", "Ge", "Ge", "Ge", "Ge", "Ge", "Ge", "Ge", "Ge", "Ge", "Ge", "Ge", "Ge", "Ge", "Ge", "Ge", "Ge", "Ge", "Ge", "Ge", "Ge", "Ge", "Ge", "Ge", "H", "V", "V", "V", "V", "V", "V", "V", "V", "V", "V", "V", "V", "V", "H", "H", "H", "H", "H", "H", "H", "H", "H", "H", "H", "H", "H", "H", "H", "H", "H", "H", "H", "H", "H", "H", "H", "H", "H", "H", "V", "V", "V", "V", "V", "V", "V", "V", "V", "V", "V", "V", "V", "H", "H", "H", "H", "H", "H", "H", "H", "H", "H", "H", "H", "H", "H", "H", "H", "H", "H", "H", "H", "H", "H", "H", "H", "H", "H", "V", "V", "V", "V", "V", "V", "V", "V", "V", "V", "V", "V", "V", "H", "H", "H", "H", "H", "H", "H", "H", "H", "H", "H", "H", "H", "H", "H", "H", "H", "H", "H", "H", "H", "H", "H", "H", "H", "H", "V", "V", "V", "V", "V", "V", "V", "V", "V", "V", "V", "V", "V", "H", "H", "H", "H", "H", "H", "H", "H", "H", "H", "H", "H", "H"], "cartesian_positions_angstrom": [[-7.603, -1.723, -16.102], [-2.519, 5.508, -16.076], [-4.64, -1.981, -16.085], [-1.283, 2.822, -16.057], [-2.944, 0.437, -16.066], [-3.709, 8.188, -16.054], [-5.894, 0.728, -16.094], [-4.208, 3.127, -16.07], [-5.43, 5.78, -16.06], [-6.349, -4.398, -16.056], [-8.831, 0.99, -16.068], [-10.053, 3.648, -16.03], [-7.129, 3.399, -16.051], [-8.992, -0.721, -15.521], [-6.049, -0.985, -15.545], [-7.757, -3.429, -15.483], [-2.671, 3.82, -15.462], [-3.896, 6.497, -15.456], [-3.091, -1.261, -15.472], [-4.336, 1.434, -15.488], [-6.814, 6.757, -15.464], [-1.414, 1.14, -15.417], [-7.286, 1.711, -15.47], [-2.179, 8.92, -15.412], [-5.59, 4.105, -15.43], [-8.517, 4.356, -15.405], [-9.135, -2.416, -14.924], [-6.217, -2.676, -14.951], [-4.504, -0.276, -14.964], [-7.44, -0.015, -14.962], [-2.345, 7.205, -14.885], [-5.282, 7.478, -14.84], [-4.043, 4.808, -14.82], [-2.802, 2.134, -14.826], [-7.903, -5.107, -14.783], [-1.569, -0.549, -14.78], [-5.731, 2.4, -14.868], [-6.975, 5.078, -14.795], [-8.661, 2.666, -14.766], [-9.009, -0.723, -13.724], [-6.05, -0.972, -13.754], [-7.777, -3.484, -13.668], [-3.917, 6.502, -13.635], [-4.292, 1.44, -13.673], [-3.088, -1.262, -13.65], [-2.668, 3.82, -13.631], [-6.834, 6.769, -13.634], [-1.408, 1.114, -13.581], [-2.172, 8.928, -13.568], [-5.593, 4.121, -13.598], [-8.517, 4.335, -13.565], [-7.264, 1.717, -13.634], [-4.504, -0.272, -13.181], [-9.108, -2.399, -13.116], [-6.27, -2.644, -13.15], [-2.349, 7.182, -13.086], [-7.46, -0.027, -13.155], [-5.302, 7.497, -13.014], [-4.017, 4.826, -12.988], [-2.766, 2.146, -12.989], [-7.904, -5.144, -12.919], [-1.6, -0.558, -12.915], [-5.687, 2.382, -13.06], [-6.998, 5.105, -12.955], [-8.618, 2.648, -12.894], [-7.579, -1.587, -11.345], [-4.817, -1.897, -11.174], [-3.677, 8.1, -11.075], [-6.41, -4.099, -11.063], [-5.94, 0.568, -11.196], [-3.225, 0.458, -11.09], [-1.15, 3.058, -11.06], [-2.368, 5.516, -11.069], [-8.804, 0.833, -11.119], [-5.486, 5.854, -11.017], [-4.129, 3.109, -11.032], [-6.89, 3.345, -11.063], [-10.09, 3.529, -10.996], [-1.972, 3.393, -8.682], [-4.055, 6.957, -8.793], [-3.912, 0.035, -8.662], [-6.075, -3.559, -8.625], [-4.029, -2.327, -7.847], [-8.081, 0.036, -8.746], [-6.087, 3.459, -8.672], [-10.037, 3.44, -8.541], [-8.057, -2.318, -7.827], [-4.015, 4.62, -7.845], [-1.97, 1.149, -7.723], [-6.024, 1.137, -7.858], [-2.053, 8.057, -7.759], [-8.049, 4.595, -7.729], [-8.027, -2.317, -5.325], [-2.007, 8.11, -5.325], [-6.02, 1.158, -5.325], [-8.027, 4.634, -5.325], [-2.007, 1.158, -5.325], [-4.013, 4.634, -5.325], [-4.013, -2.317, -5.325], [-6.02, -1.158, -4.506], [-8.027, 2.317, -4.506], [-4.013, 2.317, -4.506], [-6.02, 5.793, -4.506], [-8.027, -4.634, -4.506], [-2.007, 5.793, -4.506], [-2.007, -1.158, -4.506], [-6.02, -1.158, -2.048], [-8.027, 2.317, -2.048], [-4.013, 2.317, -2.048], [-6.02, 5.793, -2.048], [-8.027, -4.634, -2.048], [-2.007, 5.793, -2.048], [-2.007, -1.158, -2.048], [-4.013, 0.0, -1.229], [-6.02, 3.476, -1.229], [-2.007, 3.476, -1.229], [-4.013, 6.951, -1.229], [-6.02, -3.476, -1.229], [-8.027, 0.0, -1.229], [-2.007, 10.427, -1.229], [-4.013, 0.0, 1.229], [-6.02, 3.476, 1.229], [-2.007, 3.476, 1.229], [-4.013, 6.951, 1.229], [-6.02, -3.476, 1.229], [-8.027, 0.0, 1.229], [0.0, 0.0, 1.229], [-2.007, 1.158, 2.048], [-4.013, 4.634, 2.048], [-8.027, -2.317, 2.048], [-2.007, 8.11, 2.048], [-4.013, -2.317, 2.048], [-6.02, 1.158, 2.048], [-8.027, 4.634, 2.048], [-2.007, 1.158, 4.506], [-4.013, 4.634, 4.506], [-8.027, -2.317, 4.506], [-2.007, 8.11, 4.506], [-4.013, -2.317, 4.506], [-6.02, 1.158, 4.506], [-8.027, 4.634, 4.506], [-8.027, -4.634, 5.325], [-2.007, 5.793, 5.325], [-6.02, -1.158, 5.325], [-8.027, 2.317, 5.325], [-2.007, -1.158, 5.325], [-4.013, 2.317, 5.325], [-6.02, 5.793, 5.325], [-8.072, 2.302, 7.735], [-2.032, -1.119, 7.746], [-2.022, 5.785, 7.841], [-8.009, -4.662, 7.725], [-6.034, -1.162, 7.858], [-6.021, 5.81, 7.84], [-10.047, 3.475, 8.561], [-8.085, 0.04, 8.716], [-4.009, 7.048, 8.657], [-6.129, 3.469, 8.632], [-4.037, 2.33, 7.842], [-3.984, 0.026, 8.725], [-1.937, 3.406, 8.648], [-6.052, -3.548, 8.69], [-9.974, 3.55, 11.011], [-8.832, 0.666, 11.072], [-3.832, 7.718, 11.086], [-7.586, -1.861, 11.061], [-6.169, -4.339, 11.08], [-5.863, 0.637, 11.061], [-4.584, -2.175, 11.08], [-1.368, 2.858, 11.071], [-6.769, 3.282, 11.06], [-3.098, 0.373, 11.086], [-2.519, 5.408, 11.206], [-4.15, 2.988, 11.212], [-5.347, 5.627, 12.453], [-2.161, 8.752, 12.897], [-7.251, 1.56, 13.01], [-1.383, 1.016, 12.908], [-8.385, 4.254, 12.874], [-3.058, -1.44, 13.01], [-8.906, -0.873, 13.125], [-6.761, 6.646, 13.098], [-2.623, 3.689, 13.155], [-6.0, -1.11, 13.03], [-3.83, 6.31, 13.181], [-7.718, -3.528, 13.021], [-4.329, 1.243, 13.147], [-5.503, 3.941, 13.153], [-1.511, -0.674, 13.572], [-8.659, 2.568, 13.557], [-2.281, 7.095, 13.664], [-7.834, -5.267, 13.557], [-7.368, -0.121, 13.661], [-2.749, 1.956, 13.664], [-4.439, -0.472, 13.666], [-5.718, 2.241, 13.698], [-6.171, -2.811, 13.65], [-1.052, 4.388, 13.696], [-5.216, 7.35, 13.708], [-6.934, 4.93, 13.668], [-3.978, 4.637, 13.784], [-2.139, 8.769, 14.771], [-7.232, 1.551, 14.841], [-1.363, 1.007, 14.775], [-8.458, 4.226, 14.761], [-3.064, -1.405, 14.843], [-8.924, -0.858, 14.917], [-6.765, 6.628, 14.903], [-2.602, 3.682, 14.951], [-5.996, -1.126, 14.856], [-3.832, 6.351, 14.969], [-7.695, -3.531, 14.845], [-4.301, 1.274, 14.933], [-5.531, 3.954, 14.951], [-1.514, -0.677, 15.414], [-8.631, 2.542, 15.405], [-2.284, 7.098, 15.482], [-7.846, -5.237, 15.404], [-7.375, -0.133, 15.482], [-4.448, -0.43, 15.483], [-2.735, 1.975, 15.485], [-5.701, 2.257, 15.506], [-5.226, 7.352, 15.511], [-6.157, -2.816, 15.467], [-1.047, 4.394, 15.506], [-6.945, 4.931, 15.486], [-3.986, 4.658, 15.569], [-10.012, 3.508, 16.035], [-8.764, 0.859, 16.066], [-3.676, 8.074, 16.075], [-2.896, 0.28, 16.075], [-7.101, 3.236, 16.076], [-1.19, 2.688, 16.076], [-5.834, 0.557, 16.094], [-6.325, -4.514, 16.066], [-7.531, -1.831, 16.087], [-2.43, 5.394, 16.108], [-4.617, -2.112, 16.092], [-5.397, 5.648, 16.106], [-4.139, 2.946, 16.114], [-2.75, 1.988, 17.297], [-3.988, 4.663, 17.348], [-5.686, 2.258, 17.31], [-7.38, -0.143, 17.292], [-1.05, 4.397, 17.306], [-5.225, 7.341, 17.309], [-6.928, 4.933, 17.293], [-8.621, 2.532, 17.246], [-2.287, 7.077, 17.292], [-4.448, -0.414, 17.295], [-6.15, -2.821, 17.285], [-7.849, -5.226, 17.246], [-1.518, -0.677, 17.251], [-4.14, 2.964, 17.92], [-5.388, 5.648, 17.91], [-7.086, 3.242, 17.893], [-8.768, 0.848, 17.885], [-2.437, 5.385, 17.909], [-4.61, -2.103, 17.905], [-6.315, -4.512, 17.884], [-10.01, 3.515, 17.866], [-3.678, 8.065, 17.889], [-5.836, 0.567, 17.91], [-7.533, -1.834, 17.902], [-1.204, 2.701, 17.894], [-2.902, 0.299, 17.894], [-1.358, 1.008, 18.512], [-2.591, 3.682, 18.525], [-4.291, 1.27, 18.532], [-5.994, -1.126, 18.523], [-7.693, -3.532, 18.514], [-3.834, 6.366, 18.506], [-5.538, 3.948, 18.524], [-7.229, 1.549, 18.514], [-8.919, -0.849, 18.509], [-3.061, -1.392, 18.512], [-6.778, 6.628, 18.512], [-8.473, 4.221, 18.504], [-2.133, 8.776, 18.494], [-4.14, 2.968, 19.733], [-5.383, 5.641, 19.718], [-7.076, 3.242, 19.712], [-8.765, 0.839, 19.702], [-2.438, 5.373, 19.717], [-4.603, -2.104, 19.717], [-6.308, -4.51, 19.707], [-10.008, 3.52, 19.694], [-3.68, 8.059, 19.702], [-5.83, 0.569, 19.726], [-7.527, -1.84, 19.716], [-1.206, 2.704, 19.716], [-2.905, 0.308, 19.718], [-5.537, 3.949, 20.336], [-6.775, 6.629, 20.323], [-8.468, 4.231, 20.323], [-2.133, 8.782, 20.308], [-3.835, 6.359, 20.309], [-5.984, -1.121, 20.34], [-7.693, -3.529, 20.332], [-1.362, 1.02, 20.338], [-3.061, -1.38, 20.327], [-7.222, 1.553, 20.33], [-8.916, -0.856, 20.319], [-2.594, 3.681, 20.338], [-4.291, 1.282, 20.354], [-2.748, 1.992, 20.974], [-3.988, 4.664, 20.925], [-5.683, 2.258, 20.967], [-7.376, -0.143, 20.933], [-1.05, 4.4, 20.938], [-5.225, 7.343, 20.901], [-6.926, 4.934, 20.938], [-8.616, 2.533, 20.92], [-2.286, 7.078, 20.883], [-4.445, -0.41, 20.97], [-6.149, -2.816, 20.943], [-7.846, -5.222, 20.955], [-1.514, -0.673, 20.932]]}, "structure_relaxed_in_r2scan": {"lattice_angstrom": [[-2.007, 10.427, 0.0], [-8.027, -6.951, 0.0], [-4.281, 1.137, 38.127]], "species": ["H", "H", "H", "H", "H", "H", "H", "H", "H", "H", "H", "H", "H", "V", "V", "V", "V", "V", "V", "V", "V", "V", "V", "V", "V", "V", "H", "H", "H", "H", "H", "H", "H", "H", "H", "H", "H", "H", "H", "H", "H", "H", "H", "H", "H", "H", "H", "H", "H", "H", "H", "H", "V", "V", "V", "V", "V", "V", "V", "V", "V", "V", "V", "V", "V", "V", "Ge", "Ge", "Ge", "Ge", "Ge", "Ge", "Ge", "Ge", "Ge", "Ge", "Ge", "Ge", "Ge", "Ge", "Ge", "Ge", "Ge", "Ge", "Ge", "Ge", "Ge", "Ge", "Ge", "Ge", "Ge", "Ge", "Ge", "Ge", "Ge", "Ge", "Ge", "Ge", "Ge", "Ge", "Ge", "Ge", "Ge", "Ge", "Ge", "Ge", "Ge", "Ge", "Ge", "Ge", "Ge", "Ge", "Ge", "Ge", "Ge", "Ge", "Ge", "Ge", "Ge", "Ge", "Ge", "Ge", "Ge", "Ge", "Ge", "Ge", "Ge", "Ge", "Ge", "Ge", "Ge", "Ge", "Ge", "Ge", "Ge", "Ge", "Ge", "Ge", "Ge", "Ge", "Ge", "Ge", "Ge", "Ge", "Ge", "Ge", "Ge", "Ge", "Ge", "Ge", "Ge", "Ge", "Ge", "Ge", "Ge", "Ge", "Ge", "Ge", "Ge", "Ge", "Ge", "Ge", "Ge", "Ge", "Ge", "Ge", "Ge", "Ge", "Ge", "Ge", "Ge", "Ge", "Ge", "Ge", "H", "V", "V", "V", "V", "V", "V", "V", "V", "V", "V", "V", "V", "V", "H", "H", "H", "H", "H", "H", "H", "H", "H", "H", "H", "H", "H", "H", "H", "H", "H", "H", "H", "H", "H", "H", "H", "H", "H", "H", "V", "V", "V", "V", "V", "V", "V", "V", "V", "V", "V", "V", "V", "H", "H", "H", "H", "H", "H", "H", "H", "H", "H", "H", "H", "H", "H", "H", "H", "H", "H", "H", "H", "H", "H", "H", "H", "H", "H", "V", "V", "V", "V", "V", "V", "V", "V", "V", "V", "V", "V", "V", "H", "H", "H", "H", "H", "H", "H", "H", "H", "H", "H", "H", "H", "H", "H", "H", "H", "H", "H", "H", "H", "H", "H", "H", "H", "H", "V", "V", "V", "V", "V", "V", "V", "V", "V", "V", "V", "V", "V", "H", "H", "H", "H", "H", "H", "H", "H", "H", "H", "H", "H", "H"], "cartesian_positions_angstrom": [[-7.604, -1.773, -16.066], [-2.515, 5.467, -16.033], [-4.62, -2.032, -16.053], [-1.283, 2.77, -16.011], [-2.936, 0.395, -16.018], [-3.698, 8.142, -16.008], [-5.886, 0.688, -16.064], [-4.203, 3.084, -16.028], [-5.415, 5.734, -16.018], [-6.346, -4.462, -16.011], [-8.834, 0.952, -16.023], [-10.051, 3.6, -15.97], [-7.125, 3.356, -16.006], [-8.99, -0.76, -15.464], [-6.038, -1.039, -15.517], [-7.751, -3.483, -15.436], [-2.668, 3.78, -15.413], [-3.882, 6.45, -15.405], [-3.079, -1.305, -15.426], [-4.333, 1.39, -15.445], [-6.806, 6.7, -15.428], [-1.409, 1.091, -15.357], [-7.283, 1.665, -15.43], [-2.175, 8.871, -15.355], [-5.581, 4.06, -15.393], [-8.514, 4.296, -15.339], [-9.129, -2.465, -14.918], [-6.209, -2.735, -14.945], [-4.487, -0.317, -14.953], [-7.434, -0.057, -14.952], [-2.34, 7.174, -14.828], [-5.266, 7.432, -14.83], [-4.044, 4.768, -14.778], [-2.796, 2.088, -14.788], [-7.898, -5.162, -14.731], [-1.554, -0.591, -14.72], [-5.73, 2.368, -14.852], [-6.973, 5.022, -14.758], [-8.663, 2.616, -14.701], [-9.016, -0.771, -13.688], [-6.025, -1.04, -13.749], [-7.766, -3.506, -13.645], [-3.884, 6.466, -13.582], [-4.306, 1.399, -13.628], [-3.088, -1.3, -13.597], [-2.695, 3.757, -13.584], [-6.807, 6.689, -13.6], [-1.396, 1.067, -13.506], [-2.171, 8.887, -13.504], [-5.584, 4.079, -13.556], [-8.534, 4.262, -13.482], [-7.262, 1.647, -13.59], [-4.504, -0.307, -13.205], [-9.12, -2.463, -13.147], [-6.24, -2.712, -13.17], [-2.327, 7.169, -13.044], [-7.439, -0.122, -13.173], [-5.289, 7.444, -13.05], [-4.027, 4.79, -12.978], [-2.773, 2.075, -12.981], [-7.897, -5.144, -12.906], [-1.59, -0.614, -12.892], [-5.701, 2.35, -13.085], [-7.005, 5.032, -12.95], [-8.623, 2.55, -12.863], [-7.575, -1.754, -11.384], [-4.811, -1.93, -11.178], [-3.791, 8.023, -11.071], [-6.362, -4.204, -11.063], [-5.946, 0.521, -11.194], [-3.214, 0.345, -11.082], [-1.239, 2.98, -11.074], [-2.361, 5.487, -11.06], [-8.705, 0.667, -11.082], [-5.486, 5.795, -10.996], [-4.149, 3.022, -11.007], [-6.913, 3.262, -11.051], [-10.04, 3.546, -11.005], [-2.003, 3.43, -8.686], [-4.052, 6.973, -8.744], [-3.959, 0.026, -8.661], [-6.07, -3.538, -8.635], [-4.042, -2.319, -7.843], [-8.102, 0.093, -8.666], [-6.078, 3.48, -8.675], [-10.051, 3.48, -8.549], [-8.065, -2.291, -7.851], [-4.027, 4.639, -7.84], [-2.003, 1.166, -7.737], [-6.016, 1.163, -7.845], [-2.077, 8.106, -7.75], [-8.042, 4.615, -7.734], [-8.027, -2.317, -5.325], [-2.007, 8.11, -5.325], [-6.02, 1.158, -5.325], [-8.027, 4.634, -5.325], [-2.007, 1.158, -5.325], [-4.013, 4.634, -5.325], [-4.013, -2.317, -5.325], [-6.02, -1.158, -4.506], [-8.027, 2.317, -4.506], [-4.013, 2.317, -4.506], [-6.02, 5.793, -4.506], [-8.027, -4.634, -4.506], [-2.007, 5.793, -4.506], [-2.007, -1.158, -4.506], [-6.02, -1.158, -2.048], [-8.027, 2.317, -2.048], [-4.013, 2.317, -2.048], [-6.02, 5.793, -2.048], [-8.027, -4.634, -2.048], [-2.007, 5.793, -2.048], [-2.007, -1.158, -2.048], [-4.013, 0.0, -1.229], [-6.02, 3.476, -1.229], [-2.007, 3.476, -1.229], [-4.013, 6.951, -1.229], [-6.02, -3.476, -1.229], [-8.027, 0.0, -1.229], [-2.007, 10.427, -1.229], [-4.013, 0.0, 1.229], [-6.02, 3.476, 1.229], [-2.007, 3.476, 1.229], [-4.013, 6.951, 1.229], [-6.02, -3.476, 1.229], [-8.027, 0.0, 1.229], [0.0, 0.0, 1.229], [-2.007, 1.158, 2.048], [-4.013, 4.634, 2.048], [-8.027, -2.317, 2.048], [-2.007, 8.11, 2.048], [-4.013, -2.317, 2.048], [-6.02, 1.158, 2.048], [-8.027, 4.634, 2.048], [-2.007, 1.158, 4.506], [-4.013, 4.634, 4.506], [-8.027, -2.317, 4.506], [-2.007, 8.11, 4.506], [-4.013, -2.317, 4.506], [-6.02, 1.158, 4.506], [-8.027, 4.634, 4.506], [-8.027, -4.634, 5.325], [-2.007, 5.793, 5.325], [-6.02, -1.158, 5.325], [-8.027, 2.317, 5.325], [-2.007, -1.158, 5.325], [-4.013, 2.317, 5.325], [-6.02, 5.793, 5.325], [-8.052, 2.311, 7.742], [-2.035, -1.113, 7.747], [-2.016, 5.791, 7.849], [-8.024, -4.635, 7.735], [-6.032, -1.151, 7.848], [-6.016, 5.824, 7.849], [-10.041, 3.485, 8.551], [-8.062, 0.04, 8.699], [-4.002, 7.051, 8.656], [-6.112, 3.481, 8.65], [-4.038, 2.347, 7.852], [-3.998, 0.032, 8.708], [-1.952, 3.434, 8.671], [-6.05, -3.52, 8.679], [-10.03, 3.498, 11.014], [-8.776, 0.677, 11.06], [-3.909, 7.716, 11.096], [-7.589, -1.848, 11.035], [-6.164, -4.38, 11.071], [-5.858, 0.629, 11.031], [-4.574, -2.205, 11.06], [-1.336, 2.882, 11.089], [-6.802, 3.375, 11.081], [-3.108, 0.349, 11.076], [-2.63, 5.384, 11.182], [-4.148, 3.131, 11.173], [-5.364, 5.624, 12.406], [-2.184, 8.717, 12.894], [-7.246, 1.581, 12.993], [-1.405, 1.026, 12.911], [-8.438, 4.234, 12.9], [-3.069, -1.413, 13.023], [-8.933, -0.866, 13.102], [-6.773, 6.617, 13.107], [-2.601, 3.707, 13.18], [-5.992, -1.13, 13.03], [-3.878, 6.327, 13.194], [-7.695, -3.538, 13.016], [-4.311, 1.286, 13.108], [-5.516, 3.957, 13.173], [-1.515, -0.674, 13.517], [-8.675, 2.541, 13.496], [-2.303, 7.075, 13.611], [-7.859, -5.256, 13.508], [-7.375, -0.121, 13.587], [-2.751, 1.983, 13.612], [-4.451, -0.426, 13.607], [-5.711, 2.248, 13.64], [-6.166, -2.814, 13.608], [-1.03, 4.396, 13.642], [-5.248, 7.367, 13.666], [-6.959, 4.916, 13.619], [-3.979, 4.644, 13.741], [-2.148, 8.774, 14.722], [-7.243, 1.556, 14.794], [-1.366, 1.007, 14.734], [-8.483, 4.218, 14.73], [-3.067, -1.39, 14.822], [-8.928, -0.849, 14.87], [-6.782, 6.625, 14.888], [-2.596, 3.681, 14.941], [-6.001, -1.124, 14.819], [-3.839, 6.368, 14.956], [-7.698, -3.536, 14.813], [-4.302, 1.278, 14.877], [-5.548, 3.95, 14.941], [-1.516, -0.673, 15.373], [-8.641, 2.535, 15.358], [-2.284, 7.1, 15.444], [-7.856, -5.234, 15.364], [-7.383, -0.137, 15.417], [-4.459, -0.413, 15.431], [-2.743, 1.972, 15.444], [-5.706, 2.253, 15.462], [-5.236, 7.36, 15.483], [-6.161, -2.815, 15.434], [-1.045, 4.402, 15.462], [-6.962, 4.926, 15.456], [-3.991, 4.663, 15.54], [-10.015, 3.512, 15.985], [-8.765, 0.859, 16.016], [-3.679, 8.084, 16.032], [-2.904, 0.283, 16.03], [-7.113, 3.23, 16.032], [-1.198, 2.694, 16.032], [-5.847, 0.56, 16.045], [-6.338, -4.51, 16.027], [-7.534, -1.823, 16.042], [-2.428, 5.4, 16.071], [-4.628, -2.094, 16.049], [-5.411, 5.654, 16.077], [-4.145, 2.946, 16.076], [-2.759, 1.99, 17.25], [-3.996, 4.66, 17.312], [-5.692, 2.257, 17.262], [-7.387, -0.149, 17.234], [-1.058, 4.394, 17.259], [-5.231, 7.338, 17.272], [-6.931, 4.93, 17.255], [-8.628, 2.528, 17.193], [-2.295, 7.071, 17.245], [-4.456, -0.411, 17.244], [-6.153, -2.824, 17.242], [-7.854, -5.227, 17.197], [-1.526, -0.676, 17.201], [-4.149, 2.964, 17.876], [-5.392, 5.644, 17.873], [-7.09, 3.237, 17.845], [-8.778, 0.839, 17.833], [-2.446, 5.377, 17.866], [-4.614, -2.104, 17.856], [-6.316, -4.518, 17.842], [-10.017, 3.512, 17.815], [-3.685, 8.063, 17.837], [-5.845, 0.565, 17.858], [-7.538, -1.843, 17.85], [-1.211, 2.698, 17.844], [-2.909, 0.3, 17.848], [-1.365, 1.006, 18.474], [-2.598, 3.677, 18.487], [-4.302, 1.269, 18.498], [-6.002, -1.125, 18.482], [-7.7, -3.536, 18.474], [-3.839, 6.369, 18.465], [-5.548, 3.945, 18.488], [-7.239, 1.546, 18.474], [-8.925, -0.852, 18.464], [-3.067, -1.388, 18.474], [-6.786, 6.63, 18.476], [-8.48, 4.218, 18.463], [-2.138, 8.777, 18.448], [-4.151, 2.95, 19.693], [-5.394, 5.626, 19.682], [-7.084, 3.227, 19.67], [-8.772, 0.825, 19.655], [-2.449, 5.354, 19.674], [-4.612, -2.113, 19.675], [-6.312, -4.525, 19.666], [-10.018, 3.508, 19.648], [-3.691, 8.049, 19.655], [-5.838, 0.557, 19.682], [-7.534, -1.856, 19.67], [-1.213, 2.69, 19.673], [-2.915, 0.297, 19.676], [-5.544, 3.93, 20.304], [-6.782, 6.619, 20.291], [-8.475, 4.212, 20.286], [-2.14, 8.765, 20.265], [-3.843, 6.347, 20.268], [-5.997, -1.134, 20.307], [-7.697, -3.545, 20.298], [-1.372, 1.002, 20.305], [-3.07, -1.395, 20.295], [-7.23, 1.536, 20.301], [-8.926, -0.873, 20.279], [-2.603, 3.659, 20.303], [-4.301, 1.262, 20.331], [-2.757, 1.974, 20.953], [-3.997, 4.65, 20.887], [-5.693, 2.243, 20.943], [-7.389, -0.155, 20.9], [-1.059, 4.385, 20.896], [-5.232, 7.334, 20.868], [-6.934, 4.924, 20.903], [-8.626, 2.519, 20.882], [-2.294, 7.066, 20.832], [-4.457, -0.426, 20.944], [-6.158, -2.826, 20.911], [-7.855, -5.237, 20.917], [-1.52, -0.686, 20.894]]}}, {"contact_face": "(111)", "contact_strains_percent": [2.5, 2.5], "area_angstrom2": 55.8, "formula": "H70Ge62V42", "electron_barrier_eV": 0.77, "hole_barrier_eV": -0.12, "interface_energy_J_per_m2": 1.11, "k_mesh": [4, 4, 1], "largest_force_eV_per_angstrom": 0.037, "relaxation_settled": true, "thickest_mixed_layer_angstrom": 0.0, "contact_atoms": 112, "contact_atoms_over_3.6_angstrom_from_the_semiconductors": 84, "structure_from_the_learned_potential": {"lattice_angstrom": [[8.027, 0.0, 0.0], [-4.013, 6.951, 0.0], [3.459, -0.658, 37.846]], "species": ["H", "H", "H", "H", "H", "H", "H", "V", "V", "V", "V", "V", "V", "V", "H", "H", "H", "H", "H", "H", "H", "H", "H", "H", "H", "H", "H", "H", "V", "V", "V", "V", "V", "V", "V", "Ge", "Ge", "Ge", "Ge", "Ge", "Ge", "Ge", "Ge", "Ge", "Ge", "Ge", "Ge", "Ge", "Ge", "Ge", "Ge", "Ge", "Ge", "Ge", "Ge", "Ge", "Ge", "Ge", "Ge", "Ge", "Ge", "Ge", "Ge", "Ge", "Ge", "Ge", "Ge", "Ge", "Ge", "Ge", "Ge", "Ge", "Ge", "Ge", "Ge", "Ge", "Ge", "Ge", "Ge", "Ge", "Ge", "Ge", "Ge", "Ge", "Ge", "Ge", "Ge", "Ge", "Ge", "Ge", "Ge", "Ge", "Ge", "Ge", "Ge", "Ge", "Ge", "V", "V", "V", "V", "V", "V", "V", "H", "H", "H", "H", "H", "H", "H", "H", "H", "H", "H", "H", "H", "H", "V", "V", "V", "V", "V", "V", "V", "H", "H", "H", "H", "H", "H", "H", "H", "H", "H", "H", "H", "H", "H", "V", "V", "V", "V", "V", "V", "V", "H", "H", "H", "H", "H", "H", "H", "H", "H", "H", "H", "H", "H", "H", "V", "V", "V", "V", "V", "V", "V", "H", "H", "H", "H", "H", "H", "H"], "cartesian_positions_angstrom": [[-1.17, 5.646, -15.922], [3.421, 1.669, -15.922], [1.694, 6.633, -15.922], [3.99, 4.65, -15.916], [0.543, 0.692, -15.908], [6.3, 2.661, -15.908], [1.115, 3.643, -15.909], [2.264, 0.36, -15.372], [0.542, 5.301, -15.372], [5.15, 1.339, -15.369], [-2.301, 4.316, -15.351], [3.409, 6.321, -15.351], [2.832, 3.314, -15.35], [-0.024, 2.333, -15.315], [-0.024, 6.964, -14.85], [-2.892, 5.975, -14.846], [2.267, 4.976, -14.839], [4.566, 2.992, -14.842], [-0.59, 3.984, -14.741], [1.691, 1.995, -14.741], [6.855, 1.014, -14.737], [2.268, 0.346, -13.55], [0.551, 5.304, -13.55], [5.144, 1.334, -13.547], [-2.264, 4.335, -13.535], [3.372, 6.337, -13.534], [2.836, 3.268, -13.535], [-0.021, 2.329, -13.465], [-0.024, 6.962, -13.06], [-2.919, 5.986, -13.055], [2.269, 4.945, -13.046], [4.593, 3.004, -13.05], [1.699, 1.952, -12.903], [-0.554, 4.01, -12.904], [6.818, 1.03, -12.897], [4.0, 4.646, -11.16], [1.619, 6.555, -11.108], [-1.203, 5.744, -11.104], [3.526, 1.638, -11.1], [1.353, 3.626, -11.042], [6.198, 2.869, -11.043], [0.425, 0.487, -11.043], [0.019, 6.945, -8.932], [4.015, 4.637, -7.909], [1.904, 3.495, -8.595], [0.08, 0.084, -8.592], [-1.972, 3.373, -8.592], [-0.049, 4.684, -7.765], [2.09, 1.174, -7.767], [6.009, 1.089, -7.762], [2.007, 1.158, -5.325], [0.0, 4.634, -5.325], [6.02, 1.158, -5.325], [4.013, 4.634, -5.325], [4.013, 2.317, -4.506], [2.007, 5.793, -4.506], [0.0, 2.317, -4.506], [-2.007, 5.793, -4.506], [4.013, 2.317, -2.048], [2.007, 5.793, -2.048], [0.0, 2.317, -2.048], [-2.007, 5.793, -2.048], [-2.007, 3.476, -1.229], [-4.013, 6.951, -1.229], [2.007, 3.476, -1.229], [0.0, 6.951, -1.229], [6.02, 3.476, 1.229], [4.013, 6.951, 1.229], [2.007, 3.476, 1.229], [0.0, 6.951, 1.229], [0.0, 4.634, 2.048], [2.007, 1.158, 2.048], [4.013, 4.634, 2.048], [6.02, 1.158, 2.048], [0.0, 4.634, 4.506], [2.007, 1.158, 4.506], [4.013, 4.634, 4.506], [6.02, 1.158, 4.506], [2.007, 5.793, 5.325], [4.013, 2.317, 5.325], [-2.007, 5.793, 5.325], [0.0, 2.317, 5.325], [-1.994, 5.864, 7.766], [1.928, 5.776, 7.765], [4.062, 2.263, 7.768], [3.933, 6.874, 8.587], [5.981, 3.579, 8.593], [2.111, 3.457, 8.59], [-0.003, 2.321, 7.908], [-0.01, 6.947, 8.935], [-2.223, 4.105, 11.038], [3.581, 6.494, 11.036], [2.638, 3.36, 11.038], [5.188, 1.245, 11.101], [2.359, 0.432, 11.099], [0.47, 5.342, 11.102], [-0.005, 2.334, 11.148], [-2.829, 5.953, 12.904], [2.29, 5.035, 12.903], [4.537, 2.973, 12.909], [-0.607, 3.976, 13.038], [1.715, 2.039, 13.046], [6.901, 0.997, 13.045], [4.006, 0.019, 13.054], [4.008, 4.653, 13.467], [1.148, 3.717, 13.532], [0.61, 0.646, 13.533], [6.249, 2.648, 13.534], [-1.157, 5.642, 13.548], [1.716, 6.636, 13.548], [3.432, 1.675, 13.55], [-2.871, 5.973, 14.739], [2.291, 4.992, 14.738], [4.574, 3.001, 14.742], [-0.583, 3.994, 14.831], [1.715, 2.01, 14.838], [6.874, 1.012, 14.836], [4.006, 0.021, 14.844], [4.006, 4.656, 15.315], [0.571, 0.668, 15.35], [1.149, 3.674, 15.349], [6.285, 2.672, 15.35], [-1.166, 5.649, 15.37], [1.718, 6.63, 15.37], [3.44, 1.686, 15.371], [3.439, 6.295, 15.907], [2.868, 3.343, 15.907], [-2.315, 4.324, 15.908], [-0.007, 2.337, 15.914], [0.563, 5.316, 15.92], [2.288, 0.352, 15.921], [5.154, 1.34, 15.921], [3.434, 1.676, 17.172], [0.566, 0.683, 17.161], [1.714, 6.639, 17.172], [1.141, 3.66, 17.16], [6.301, 2.669, 17.161], [-1.154, 5.647, 17.172], [4.007, 4.654, 17.139], [2.861, 3.335, 17.725], [-0.007, 2.339, 17.722], [5.154, 1.345, 17.732], [0.564, 5.316, 17.732], [-2.305, 4.323, 17.726], [2.285, 0.354, 17.732], [3.435, 6.306, 17.725], [-0.007, 6.969, 18.306], [-2.874, 5.975, 18.3], [2.287, 4.984, 18.3], [1.713, 2.007, 18.304], [6.876, 1.011, 18.3], [-0.582, 3.99, 18.304], [4.58, 2.999, 18.303], [2.862, 3.328, 19.541], [-0.003, 2.338, 19.54], [5.154, 1.344, 19.544], [0.566, 5.317, 19.544], [-2.298, 4.32, 19.541], [2.288, 0.352, 19.545], [3.435, 6.309, 19.539], [2.286, 4.986, 20.113], [-0.58, 3.992, 20.123], [4.578, 2.996, 20.12], [-0.009, 6.976, 20.12], [-2.873, 5.977, 20.114], [1.718, 2.007, 20.119], [6.876, 1.015, 20.113], [3.434, 1.674, 20.705], [0.569, 0.681, 20.673], [1.714, 6.639, 20.671], [1.14, 3.659, 20.683], [6.3, 2.667, 20.684], [-1.152, 5.645, 20.683], [4.007, 4.651, 20.672]]}, "structure_relaxed_in_r2scan": {"lattice_angstrom": [[8.027, 0.0, 0.0], [-4.013, 6.951, 0.0], [3.462, -0.682, 37.8]], "species": ["H", "H", "H", "H", "H", "H", "H", "V", "V", "V", "V", "V", "V", "V", "H", "H", "H", "H", "H", "H", "H", "H", "H", "H", "H", "H", "H", "H", "V", "V", "V", "V", "V", "V", "V", "Ge", "Ge", "Ge", "Ge", "Ge", "Ge", "Ge", "Ge", "Ge", "Ge", "Ge", "Ge", "Ge", "Ge", "Ge", "Ge", "Ge", "Ge", "Ge", "Ge", "Ge", "Ge", "Ge", "Ge", "Ge", "Ge", "Ge", "Ge", "Ge", "Ge", "Ge", "Ge", "Ge", "Ge", "Ge", "Ge", "Ge", "Ge", "Ge", "Ge", "Ge", "Ge", "Ge", "Ge", "Ge", "Ge", "Ge", "Ge", "Ge", "Ge", "Ge", "Ge", "Ge", "Ge", "Ge", "Ge", "Ge", "Ge", "Ge", "Ge", "Ge", "Ge", "V", "V", "V", "V", "V", "V", "V", "H", "H", "H", "H", "H", "H", "H", "H", "H", "H", "H", "H", "H", "H", "V", "V", "V", "V", "V", "V", "V", "H", "H", "H", "H", "H", "H", "H", "H", "H", "H", "H", "H", "H", "H", "V", "V", "V", "V", "V", "V", "V", "H", "H", "H", "H", "H", "H", "H", "H", "H", "H", "H", "H", "H", "H", "V", "V", "V", "V", "V", "V", "V", "H", "H", "H", "H", "H", "H", "H"], "cartesian_positions_angstrom": [[-1.184, 5.655, -15.914], [3.408, 1.682, -15.911], [1.681, 6.642, -15.909], [3.975, 4.661, -15.915], [0.523, 0.703, -15.89], [6.29, 2.673, -15.893], [1.101, 3.648, -15.891], [2.249, 0.367, -15.356], [0.534, 5.304, -15.35], [5.143, 1.354, -15.347], [-2.317, 4.326, -15.338], [3.397, 6.324, -15.331], [2.827, 3.331, -15.33], [-0.036, 2.343, -15.279], [-0.032, 6.977, -14.892], [-2.905, 5.99, -14.859], [2.253, 4.985, -14.836], [4.562, 3.006, -14.855], [-0.602, 3.994, -14.742], [1.68, 2.006, -14.741], [6.844, 1.026, -14.729], [2.248, 0.344, -13.546], [0.528, 5.323, -13.534], [5.115, 1.356, -13.532], [-2.278, 4.365, -13.533], [3.336, 6.341, -13.52], [2.819, 3.278, -13.527], [-0.043, 2.327, -13.422], [-0.048, 6.98, -13.146], [-2.952, 6.006, -13.108], [2.238, 4.947, -13.078], [4.584, 3.033, -13.104], [1.688, 1.944, -12.941], [-0.572, 4.018, -12.945], [6.78, 1.024, -12.921], [3.975, 4.665, -11.177], [1.494, 6.552, -11.125], [-1.224, 5.82, -11.13], [3.565, 1.631, -11.123], [1.328, 3.599, -11.063], [6.198, 2.887, -11.068], [0.412, 0.51, -11.065], [0.058, 6.908, -8.813], [4.026, 4.63, -7.902], [1.938, 3.481, -8.622], [0.094, 0.06, -8.618], [-1.978, 3.376, -8.619], [-0.03, 4.642, -7.768], [2.103, 1.159, -7.776], [6.035, 1.094, -7.764], [2.007, 1.158, -5.325], [0.0, 4.634, -5.325], [6.02, 1.158, -5.325], [4.013, 4.634, -5.325], [4.013, 2.317, -4.506], [2.007, 5.793, -4.506], [0.0, 2.317, -4.506], [-2.007, 5.793, -4.506], [4.013, 2.317, -2.048], [2.007, 5.793, -2.048], [0.0, 2.317, -2.048], [-2.007, 5.793, -2.048], [-2.007, 3.476, -1.229], [-4.013, 6.951, -1.229], [2.007, 3.476, -1.229], [0.0, 6.951, -1.229], [6.02, 3.476, 1.229], [4.013, 6.951, 1.229], [2.007, 3.476, 1.229], [0.0, 6.951, 1.229], [0.0, 4.634, 2.048], [2.007, 1.158, 2.048], [4.013, 4.634, 2.048], [6.02, 1.158, 2.048], [0.0, 4.634, 4.506], [2.007, 1.158, 4.506], [4.013, 4.634, 4.506], [6.02, 1.158, 4.506], [2.007, 5.793, 5.325], [4.013, 2.317, 5.325], [-2.007, 5.793, 5.325], [0.0, 2.317, 5.325], [-2.026, 5.859, 7.767], [1.917, 5.791, 7.772], [4.04, 2.297, 7.772], [3.917, 6.903, 8.617], [5.98, 3.578, 8.624], [2.075, 3.47, 8.62], [-0.019, 2.331, 7.902], [-0.051, 6.976, 8.816], [-2.213, 4.097, 11.068], [3.58, 6.475, 11.065], [2.659, 3.378, 11.065], [5.206, 1.167, 11.131], [2.478, 0.443, 11.124], [0.417, 5.37, 11.125], [0.014, 2.323, 11.176], [-2.798, 5.964, 12.927], [2.294, 5.046, 12.936], [4.557, 2.97, 12.948], [-0.599, 3.96, 13.1], [1.745, 2.044, 13.087], [6.937, 0.983, 13.107], [4.029, 0.012, 13.147], [4.024, 4.66, 13.424], [1.164, 3.714, 13.526], [0.647, 0.648, 13.524], [6.264, 2.626, 13.534], [-1.132, 5.635, 13.534], [1.735, 6.646, 13.545], [3.454, 1.667, 13.539], [-2.862, 5.965, 14.734], [2.302, 4.986, 14.739], [4.585, 2.997, 14.745], [-0.58, 3.986, 14.852], [1.73, 2.006, 14.843], [6.888, 1.001, 14.859], [4.014, 0.014, 14.895], [4.018, 4.648, 15.281], [0.584, 0.666, 15.334], [1.156, 3.661, 15.332], [6.3, 2.664, 15.34], [-1.161, 5.637, 15.35], [1.734, 6.624, 15.358], [3.448, 1.687, 15.354], [3.459, 6.288, 15.893], [2.881, 3.344, 15.894], [-2.308, 4.317, 15.896], [0.007, 2.331, 15.918], [0.575, 5.309, 15.913], [2.302, 0.349, 15.913], [5.167, 1.336, 15.917], [3.439, 1.665, 17.159], [0.573, 0.676, 17.147], [1.721, 6.634, 17.16], [1.148, 3.649, 17.145], [6.31, 2.66, 17.149], [-1.142, 5.638, 17.156], [4.015, 4.643, 17.112], [2.872, 3.323, 17.711], [0.006, 2.33, 17.723], [5.161, 1.338, 17.726], [0.582, 5.305, 17.723], [-2.292, 4.316, 17.712], [2.296, 0.343, 17.724], [3.448, 6.298, 17.708], [0.003, 6.962, 18.292], [-2.865, 5.968, 18.279], [2.302, 4.977, 18.278], [1.724, 2.0, 18.289], [6.884, 1.003, 18.281], [-0.573, 3.985, 18.281], [4.588, 2.997, 18.287], [2.857, 3.314, 19.517], [-0.009, 2.326, 19.522], [5.142, 1.334, 19.526], [0.561, 5.308, 19.522], [-2.306, 4.311, 19.515], [2.283, 0.342, 19.525], [3.428, 6.3, 19.512], [2.283, 4.972, 20.078], [-0.588, 3.981, 20.08], [4.573, 2.988, 20.093], [-0.017, 6.964, 20.095], [-2.879, 5.968, 20.08], [1.71, 1.995, 20.092], [6.863, 1.006, 20.08], [3.43, 1.668, 20.691], [0.56, 0.672, 20.648], [1.71, 6.628, 20.642], [1.135, 3.651, 20.653], [6.296, 2.662, 20.658], [-1.156, 5.635, 20.657], [4.005, 4.646, 20.646]]}}, {"contact_face": "(111)", "contact_strains_percent": [2.5, 2.5], "area_angstrom2": 55.8, "formula": "H71Ge61V42", "electron_barrier_eV": 0.77, "hole_barrier_eV": -0.12, "interface_energy_J_per_m2": 1.04, "rough_electron_barriers_at_the_semiconductors_upper_and_lower_faces_from_the_field_in_its_middle_eV": [0.67, 0.87], "k_mesh": [4, 4, 1], "largest_force_eV_per_angstrom": 0.077, "relaxation_settled": true, "thickest_mixed_layer_angstrom": 0.0, "contact_atoms": 113, "contact_atoms_over_3.6_angstrom_from_the_semiconductors": 84, "structure_from_the_learned_potential": {"lattice_angstrom": [[8.027, 0.0, 0.0], [-4.013, 6.951, 0.0], [4.694, -2.587, 37.815]], "species": ["H", "H", "H", "H", "H", "H", "H", "V", "V", "V", "V", "V", "V", "V", "H", "H", "H", "H", "H", "H", "H", "H", "H", "H", "H", "H", "H", "H", "V", "V", "V", "V", "V", "V", "V", "Ge", "Ge", "Ge", "Ge", "Ge", "Ge", "Ge", "Ge", "Ge", "Ge", "Ge", "Ge", "Ge", "Ge", "Ge", "Ge", "Ge", "Ge", "Ge", "Ge", "Ge", "Ge", "Ge", "Ge", "Ge", "Ge", "Ge", "Ge", "Ge", "Ge", "Ge", "Ge", "Ge", "Ge", "Ge", "Ge", "Ge", "Ge", "Ge", "Ge", "Ge", "Ge", "Ge", "Ge", "Ge", "Ge", "Ge", "Ge", "Ge", "Ge", "Ge", "Ge", "Ge", "Ge", "Ge", "Ge", "Ge", "Ge", "Ge", "Ge", "Ge", "H", "V", "V", "V", "V", "V", "V", "V", "H", "H", "H", "H", "H", "H", "H", "H", "H", "H", "H", "H", "H", "H", "V", "V", "V", "V", "V", "V", "V", "H", "H", "H", "H", "H", "H", "H", "H", "H", "H", "H", "H", "H", "H", "V", "V", "V", "V", "V", "V", "V", "H", "H", "H", "H", "H", "H", "H", "H", "H", "H", "H", "H", "H", "H", "V", "V", "V", "V", "V", "V", "V", "H", "H", "H", "H", "H", "H", "H"], "cartesian_positions_angstrom": [[1.982, 1.158, -15.923], [-0.308, 3.156, -15.911], [-2.616, 5.126, -15.912], [4.857, 2.143, -15.912], [7.138, 0.162, -15.91], [2.554, 4.143, -15.909], [0.269, 6.119, -15.909], [-1.457, 6.447, -15.366], [3.133, 2.492, -15.364], [0.253, 1.495, -15.366], [0.847, 4.485, -15.338], [3.682, 5.466, -15.342], [5.429, 0.48, -15.341], [-2.031, 3.477, -15.348], [1.41, 2.815, -14.83], [-3.179, 6.786, -14.841], [3.702, 0.827, -14.844], [-0.882, 4.794, -14.789], [6.565, 1.821, -14.789], [4.279, 3.811, -14.79], [1.983, 5.792, -14.698], [0.24, 1.471, -13.547], [-1.42, 6.438, -13.55], [3.131, 2.518, -13.548], [-2.024, 3.472, -13.529], [0.88, 4.496, -13.501], [3.666, 5.478, -13.505], [5.437, 0.447, -13.506], [1.389, 2.807, -13.037], [-3.147, 6.768, -13.053], [3.718, 0.859, -13.056], [-0.84, 4.785, -12.976], [6.542, 1.794, -12.974], [4.282, 3.849, -12.977], [1.992, 5.793, -12.828], [1.997, 1.16, -11.166], [2.488, 3.979, -11.059], [7.343, 0.182, -11.062], [0.158, 6.292, -11.064], [-0.39, 3.006, -11.06], [4.754, 2.287, -11.057], [-2.435, 5.155, -11.056], [-1.986, 3.474, -8.846], [2.008, 1.159, -7.933], [2.097, 3.56, -8.612], [7.915, 0.025, -8.615], [0.034, 6.84, -8.61], [0.004, 4.564, -7.761], [4.091, 4.66, -7.765], [5.966, 1.2, -7.764], [2.007, 1.158, -5.325], [0.0, 4.634, -5.325], [6.02, 1.158, -5.325], [4.013, 4.634, -5.325], [4.013, 2.317, -4.506], [2.007, 5.793, -4.506], [0.0, 2.317, -4.506], [-2.007, 5.793, -4.506], [4.013, 2.317, -2.048], [2.007, 5.793, -2.048], [0.0, 2.317, -2.048], [-2.007, 5.793, -2.048], [-2.007, 3.476, -1.229], [-4.013, 6.951, -1.229], [2.007, 3.476, -1.229], [0.0, 6.951, -1.229], [6.02, 3.476, 1.229], [4.013, 6.951, 1.229], [2.007, 3.476, 1.229], [0.0, 6.951, 1.229], [0.0, 4.634, 2.048], [2.007, 1.158, 2.048], [4.013, 4.634, 2.048], [6.02, 1.158, 2.048], [0.0, 4.634, 4.506], [2.007, 1.158, 4.506], [4.013, 4.634, 4.506], [6.02, 1.158, 4.506], [2.007, 5.793, 5.325], [4.013, 2.317, 5.325], [-2.007, 5.793, 5.325], [0.0, 2.317, 5.325], [0.052, 2.224, 7.739], [-2.022, 5.677, 7.764], [2.016, 5.863, 7.805], [1.942, 3.556, 8.592], [-1.912, 3.356, 8.627], [-0.093, 6.86, 8.641], [3.985, 2.289, 7.906], [-3.922, 6.88, 8.794], [1.662, 4.063, 11.019], [-1.351, 3.143, 11.043], [0.793, 1.088, 11.048], [4.171, 5.182, 11.047], [-0.64, 6.468, 11.052], [3.839, 2.223, 11.172], [6.074, 0.221, 12.316], [-0.168, 4.56, 12.798], [-2.523, 6.492, 12.897], [2.064, 2.505, 12.992], [4.973, 3.574, 12.984], [-0.81, 1.535, 12.95], [2.606, 5.5, 12.986], [4.399, 0.594, 13.051], [-1.864, 4.875, 13.452], [0.328, 2.896, 13.457], [3.223, 3.846, 13.514], [2.642, 0.852, 13.517], [3.81, 6.825, 13.508], [0.89, 5.837, 13.507], [5.528, 1.936, 13.54], [-2.509, 6.508, 14.726], [-0.208, 4.528, 14.666], [2.082, 2.537, 14.784], [4.95, 3.535, 14.78], [-0.786, 1.544, 14.761], [2.657, 5.523, 14.786], [4.374, 0.553, 14.832], [-1.915, 4.858, 15.29], [0.352, 2.886, 15.293], [3.23, 3.869, 15.327], [2.645, 0.875, 15.331], [3.81, 6.845, 15.326], [0.921, 5.835, 15.333], [5.526, 1.886, 15.352], [0.928, 1.226, 15.881], [4.389, 5.189, 15.882], [1.505, 4.19, 15.881], [-1.351, 3.211, 15.878], [-0.789, 6.173, 15.882], [3.797, 2.207, 15.896], [6.097, 0.215, 15.89], [0.364, 2.87, 17.116], [3.232, 3.865, 17.136], [0.938, 5.849, 17.137], [2.657, 0.884, 17.138], [-1.929, 4.856, 17.114], [3.806, 6.842, 17.134], [5.524, 1.877, 17.15], [1.508, 4.195, 17.697], [4.383, 5.19, 17.694], [6.097, 0.222, 17.699], [3.801, 2.211, 17.702], [-0.785, 6.181, 17.699], [0.934, 1.222, 17.696], [-1.354, 3.208, 17.695], [-0.782, 1.548, 18.274], [2.082, 2.54, 18.275], [-0.208, 4.526, 18.273], [-2.502, 6.513, 18.274], [4.952, 3.534, 18.274], [2.66, 5.516, 18.271], [4.377, 0.552, 18.276], [1.513, 4.195, 19.512], [4.382, 5.187, 19.511], [6.101, 0.225, 19.514], [3.806, 2.21, 19.517], [-0.778, 6.182, 19.513], [0.94, 1.215, 19.512], [-1.353, 3.202, 19.512], [2.661, 5.522, 20.084], [-2.498, 6.513, 20.09], [-0.781, 1.552, 20.087], [4.956, 3.536, 20.088], [4.381, 0.561, 20.09], [2.082, 2.542, 20.091], [-0.208, 4.528, 20.088], [0.367, 2.873, 20.661], [3.233, 3.864, 20.645], [0.941, 5.853, 20.646], [2.66, 0.886, 20.656], [-1.926, 4.859, 20.661], [3.809, 6.844, 20.646], [5.528, 1.879, 20.663]]}, "structure_relaxed_in_r2scan": {"lattice_angstrom": [[8.027, 0.0, 0.0], [-4.013, 6.951, 0.0], [4.713, -2.599, 37.754]], "species": ["H", "H", "H", "H", "H", "H", "H", "V", "V", "V", "V", "V", "V", "V", "H", "H", "H", "H", "H", "H", "H", "H", "H", "H", "H", "H", "H", "H", "V", "V", "V", "V", "V", "V", "V", "Ge", "Ge", "Ge", "Ge", "Ge", "Ge", "Ge", "Ge", "Ge", "Ge", "Ge", "Ge", "Ge", "Ge", "Ge", "Ge", "Ge", "Ge", "Ge", "Ge", "Ge", "Ge", "Ge", "Ge", "Ge", "Ge", "Ge", "Ge", "Ge", "Ge", "Ge", "Ge", "Ge", "Ge", "Ge", "Ge", "Ge", "Ge", "Ge", "Ge", "Ge", "Ge", "Ge", "Ge", "Ge", "Ge", "Ge", "Ge", "Ge", "Ge", "Ge", "Ge", "Ge", "Ge", "Ge", "Ge", "Ge", "Ge", "Ge", "Ge", "Ge", "H", "V", "V", "V", "V", "V", "V", "V", "H", "H", "H", "H", "H", "H", "H", "H", "H", "H", "H", "H", "H", "H", "V", "V", "V", "V", "V", "V", "V", "H", "H", "H", "H", "H", "H", "H", "H", "H", "H", "H", "H", "H", "H", "V", "V", "V", "V", "V", "V", "V", "H", "H", "H", "H", "H", "H", "H", "H", "H", "H", "H", "H", "H", "H", "V", "V", "V", "V", "V", "V", "V", "H", "H", "H", "H", "H", "H", "H"], "cartesian_positions_angstrom": [[1.976, 1.15, -15.915], [-0.318, 3.149, -15.894], [-2.621, 5.113, -15.899], [4.848, 2.136, -15.898], [7.131, 0.152, -15.89], [2.545, 4.136, -15.883], [0.264, 6.11, -15.884], [-1.466, 6.435, -15.347], [3.123, 2.478, -15.343], [0.251, 1.49, -15.347], [0.831, 4.466, -15.304], [3.684, 5.452, -15.31], [5.417, 0.478, -15.313], [-2.042, 3.463, -15.318], [1.401, 2.811, -14.832], [-3.192, 6.778, -14.867], [3.695, 0.815, -14.853], [-0.893, 4.79, -14.784], [6.561, 1.809, -14.792], [4.262, 3.798, -14.781], [1.973, 5.782, -14.703], [0.246, 1.46, -13.536], [-1.434, 6.454, -13.54], [3.107, 2.505, -13.534], [-2.026, 3.473, -13.512], [0.845, 4.486, -13.47], [3.662, 5.444, -13.483], [5.436, 0.466, -13.48], [1.373, 2.799, -13.078], [-3.168, 6.755, -13.122], [3.709, 0.856, -13.103], [-0.871, 4.816, -13.005], [6.568, 1.801, -13.014], [4.265, 3.807, -13.001], [1.974, 5.789, -12.885], [1.971, 1.121, -11.178], [2.449, 3.978, -11.087], [7.342, 0.11, -11.091], [0.193, 6.337, -11.077], [-0.414, 3.066, -11.077], [4.82, 2.233, -11.063], [-2.507, 5.133, -11.071], [-1.977, 3.456, -8.784], [2.021, 1.155, -7.932], [2.103, 3.547, -8.633], [7.941, 0.024, -8.634], [0.039, 6.85, -8.63], [0.008, 4.573, -7.767], [4.092, 4.655, -7.768], [5.983, 1.184, -7.767], [2.007, 1.158, -5.325], [0.0, 4.634, -5.325], [6.02, 1.158, -5.325], [4.013, 4.634, -5.325], [4.013, 2.317, -4.506], [2.007, 5.793, -4.506], [0.0, 2.317, -4.506], [-2.007, 5.793, -4.506], [4.013, 2.317, -2.048], [2.007, 5.793, -2.048], [0.0, 2.317, -2.048], [-2.007, 5.793, -2.048], [-2.007, 3.476, -1.229], [-4.013, 6.951, -1.229], [2.007, 3.476, -1.229], [0.0, 6.951, -1.229], [6.02, 3.476, 1.229], [4.013, 6.951, 1.229], [2.007, 3.476, 1.229], [0.0, 6.951, 1.229], [0.0, 4.634, 2.048], [2.007, 1.158, 2.048], [4.013, 4.634, 2.048], [6.02, 1.158, 2.048], [0.0, 4.634, 4.506], [2.007, 1.158, 4.506], [4.013, 4.634, 4.506], [6.02, 1.158, 4.506], [2.007, 5.793, 5.325], [4.013, 2.317, 5.325], [-2.007, 5.793, 5.325], [0.0, 2.317, 5.325], [0.055, 2.314, 7.732], [-2.038, 5.685, 7.756], [2.028, 5.904, 7.814], [1.962, 3.606, 8.617], [-1.96, 3.363, 8.626], [-0.112, 6.845, 8.664], [3.953, 2.277, 7.92], [-3.906, 6.979, 8.711], [1.643, 3.999, 11.038], [-1.494, 3.168, 11.06], [0.654, 0.953, 11.047], [4.243, 5.161, 11.057], [-0.546, 6.337, 11.087], [3.931, 2.089, 11.179], [6.078, 0.176, 12.296], [-0.191, 4.485, 12.837], [-2.501, 6.471, 12.938], [2.051, 2.409, 12.966], [4.941, 3.543, 13.054], [-0.86, 1.491, 12.977], [2.625, 5.454, 12.988], [4.443, 0.513, 13.102], [-1.882, 4.848, 13.441], [0.33, 2.827, 13.416], [3.179, 3.781, 13.489], [2.681, 0.805, 13.497], [3.811, 6.794, 13.489], [0.908, 5.759, 13.477], [5.502, 1.908, 13.542], [-2.502, 6.478, 14.732], [-0.214, 4.488, 14.666], [2.075, 2.502, 14.742], [4.952, 3.503, 14.81], [-0.782, 1.521, 14.759], [2.656, 5.474, 14.766], [4.367, 0.522, 14.853], [-1.926, 4.823, 15.279], [0.363, 2.846, 15.266], [3.223, 3.829, 15.303], [2.638, 0.857, 15.321], [3.808, 6.808, 15.298], [0.925, 5.798, 15.299], [5.526, 1.854, 15.344], [0.921, 1.194, 15.863], [4.378, 5.156, 15.87], [1.499, 4.153, 15.853], [-1.346, 3.183, 15.861], [-0.794, 6.145, 15.862], [3.79, 2.179, 15.883], [6.095, 0.179, 15.881], [0.365, 2.843, 17.086], [3.23, 3.838, 17.11], [0.938, 5.828, 17.11], [2.656, 0.861, 17.121], [-1.933, 4.83, 17.097], [3.805, 6.817, 17.108], [5.523, 1.852, 17.138], [1.502, 4.166, 17.671], [4.372, 5.162, 17.675], [6.1, 0.197, 17.688], [3.799, 2.185, 17.686], [-0.785, 6.155, 17.676], [0.934, 1.188, 17.673], [-1.355, 3.177, 17.676], [-0.781, 1.523, 18.25], [2.077, 2.515, 18.244], [-0.212, 4.5, 18.245], [-2.506, 6.485, 18.244], [4.952, 3.51, 18.251], [2.653, 5.489, 18.239], [4.376, 0.526, 18.251], [1.52, 4.17, 19.476], [4.393, 5.165, 19.48], [6.11, 0.206, 19.487], [3.82, 2.186, 19.489], [-0.77, 6.159, 19.481], [0.95, 1.195, 19.48], [-1.343, 3.179, 19.483], [2.67, 5.497, 20.038], [-2.488, 6.492, 20.048], [-0.768, 1.527, 20.055], [4.968, 3.51, 20.056], [4.39, 0.53, 20.053], [2.099, 2.515, 20.048], [-0.198, 4.503, 20.051], [0.379, 2.851, 20.628], [3.24, 3.842, 20.606], [0.95, 5.826, 20.607], [2.667, 0.86, 20.624], [-1.92, 4.837, 20.627], [3.816, 6.818, 20.609], [5.536, 1.853, 20.634]]}}], "notes_on_the_results": {"notes": ["at hole barriers under 0.02 eV the Fermi level is inside r²SCAN's own valence band, whose holes may hold the barrier up", "the search could add or remove atoms at the chemical potentials given, as if from a reservoir, and the interface energy includes what that gained; had the two crystals been their only source, with pure elements left over, the same cells would give 1.43 J/m², or less if those elements reacted in turn"]}, "run_times": ["structure search with the learned potential PET-MAD, 4 runs (174 to 318 atoms): 1,044 to 2,667 s each on 16 vCPUs (AMD EPYC).", "r²SCAN relaxation in our DFT code, 3 runs (174 to 281 atoms): 185 to 384 s each on 16 vCPUs (AMD EPYC, Intel Xeon).", "r²SCAN single point in our DFT code (281 atoms): 1,137 s on 60 vCPUs (Intel Xeon).", "r²SCAN relaxation in our DFT code (318 atoms): 302 s on 60 vCPUs (AMD EPYC).", "r²SCAN single point in our DFT code (318 atoms): 1,120 s on 60 vCPUs (Intel Xeon).", "r²SCAN single point in our DFT code, 2 runs (174 atoms): 145 to 155 s each on 16 vCPUs (AMD EPYC)."]}